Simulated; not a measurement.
{"formula": "SrCaCr2O8", "space_group": "I-4m2", "property": "band gap under pressure", "method": {"name": "r²SCAN, from cells of slightly less and more volume with the shape and atoms relaxed, at 0 K", "program": "dft", "known_error": "In our tests of r²SCAN on nine mostly stiff crystals without moments, the gap's dE/d ln V was on average 1.0 eV from the measured one and its dE/dP 7 meV per GPa, though a soft crystal's error per GPa can be many times that."}, "notes": ["The remaining notes are on the crystal's structure and ground state.", "In a chromate or an alkali metal's vanadate, the gap in r²SCAN can be too wide, as four were by 15 to 23% in our tests."], "caution": "Some of these results are doubtful; see the notes after them.", "values": {"gap_slope_with_pressure_meV_per_GPa": -8.0, "gap_slope_with_log_volume_eV": 0.56, "least_direct_gap_slope_with_log_volume_eV": 0.56, "hydrostatic_bulk_modulus_GPa": 70.4}, "structure": {"cell": {"a": 7.393, "c": 6.391}, "sites": [["Sr", "2a", 0, 0, 0], ["Ca", "2c", 0, 0.5, 0.25], ["Cr", "2b", 0, 0, 0.5], ["Cr", "2d", 0, 0.5, 0.75], ["O", "8i", 0.1786, 0, 0.653], ["O", "8i", 0.3262, 0, 0.0911]], "relaxed_in": "r²SCAN", "starting_structure": "a calculated one from the Alexandria database"}, "ground_state": {"method": "r²SCAN", "program": "dft", "energy_above_hull_meV_per_atom": 16, "band_gap_eV": 2.68, "magnetic_order": "none"}, "notes_on_the_results": {"notes": ["With 2% less and more volume (steps of 0.02 in ln V), and the shape and atoms relaxed, the pressure changes by +1.49 and −1.32 GPa, which is a bulk modulus of 70.4 GPa. Each 1% of volume changes a by 0.40% and c by 0.19%.", "The r²SCAN gap changes by −11 meV when squeezed and by +12 meV when stretched, so dE/d ln V is 0.56 eV and dE/dP is −8.0 meV per GPa.", "The gap stays direct, so the least direct gap has nearly the same slope.", "A slope of under 1 eV in the volume is within the method's error, so even its sign is unsure."]}, "run_times": {"this_property": ["r²SCAN relaxation in a fixed cell, 5 runs (12 atoms, 6×6×6 k-mesh): from 8 s (1 step) to 13 s (4 steps) on 16 vCPUs (AMD EPYC), summing to 49 s.", "r²SCAN single point with band energies, 3 runs (12 atoms, 45 k-points, bands at 38 k-points): 12 to 13 s each on 4 vCPUs (AMD EPYC), summing to 37 s.", "Together these used 16 vCPU-minutes."]}}